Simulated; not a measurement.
{"formula": "C12H13BrO2", "space_group": "C2", "property": "Bader charges", "method": {"name": "r²SCAN+rVV10, with Bader's analysis of the density", "program": "our DFT code", "known_error": "In our tests on over 100 crystals, our DFT code's and VASP's mean charges of an element differed by 0.01 e in the median, and by about 0.3 e at most, in perchlorates, where our DFT code's match a calculation with all the electrons."}, "notes": ["Sites are numbered by element in the order of the structure's list, and are given only where an element's atoms differ by 0.05 e or more.", "A Bader charge is not an oxidation state: in a salt it's usually smaller, and in an alloy it also counts how the atoms share the space.", "Our own script averages the atoms' charges, and gives any maximum of the density on a bond between two like atoms of a non-metal or metalloid to those atoms.", "The remaining notes are on the crystal's structure and ground state.", "In a crystal of molecules, the gap in r²SCAN+rVV10 was typically 35 to 45% narrower than by G₀W₀ in our tests."], "values": {"mean_charges_e": {"C": 0.16, "H": 0.04, "O": -1.2, "Br": -0.1}, "charges_of_unlike_sites_e": {"C1": 0.03, "C2": 0.01, "C3": 0.02, "C4": -0.02, "C5": 0.01, "C6": 0.01, "C7": 0.0, "C8": -0.13, "C9": 0.4, "C10": 1.64, "C11": -0.04, "C12": -0.01, "H1": 0.01, "H2": 0.01, "H3": 0.01, "H4": -0.01, "H5": 0.01, "H6": 0.02, "H7": 0.05, "H8": 0.07, "H9": 0.08, "H10": 0.08, "H11": 0.08, "H12": 0.07, "H13": 0.11, "O1": -1.15, "O2": -1.24}, "mean_basin_volumes_Å3": {"C": 9.0, "H": 6.4, "O": 15.7, "Br": 37.2}}, "structure": {"cell": {"a": 18.043, "b": 5.302, "c": 11.349, "beta": 102.22}, "sites": [["C", "4c", 0.0342, 0, 0.31], ["C", "4c", 0.0456, 0.8088, 0.2153], ["C", "4c", 0.0772, 0.94, 0.4374], ["C", "4c", 0.0999, 0.476, 0.0272], ["C", "4c", 0.1039, 0.4017, 0.9115], ["C", "4c", 0.1291, 0.7838, 0.2015], ["C", "4c", 0.134, 0.6992, 0.0767], ["C", "4c", 0.1427, 0.553, 0.845], ["C", "4c", 0.162, 0.9124, 0.4515], ["C", "4c", 0.1712, 0.6016, 0.2958], ["C", "4c", 0.1721, 0.8468, 0.0073], ["C", "4c", 0.1767, 0.7767, 0.8907], ["H", "4c", 0.0264, 0.0135, 0.6908], ["H", "4c", 0.0114, 0.8636, 0.1274], ["H", "4c", 0.024, 0.6241, 0.2352], ["H", "4c", 0.0521, 0.1862, 0.2844], ["H", "4c", 0.0555, 0.7667, 0.4703], ["H", "4c", 0.0675, 0.091, 0.4981], ["H", "4c", 0.0702, 0.3566, 0.0797], ["H", "4c", 0.0782, 0.2271, 0.8741], ["H", "4c", 0.156, 0.9695, 0.2178], ["H", "4c", 0.1868, 0.0596, 0.4047], ["H", "4c", 0.1904, 0.9145, 0.5461], ["H", "4c", 0.1989, 1.0207, 0.0443], ["H", "4c", 0.2077, 0.8909, 0.8382], ["O", "4c", 0.1825, 0.6657, 0.4119], ["O", "4c", 0.193, 0.3951, 0.2714], ["Br", "4c", 0.1507, 0.4467, 0.6877]], "relaxed_in": "r²SCAN+rVV10", "starting_structure": "a measured one from the Crystallography Open Database"}, "ground_state": {"method": "r²SCAN+rVV10", "program": "our DFT code", "energy_above_hull_meV_per_atom": 172, "magnetic_order": "none"}, "notes_on_the_results": {"notes": ["The remaining notes are on the crystal's structure and ground state.", "Its volume ends 7% smaller than in the measured structure from which it began. The calculation leaves out thermal and zero-point expansion."]}, "run_times": {"this_property": ["Our DFT code, r²SCAN+rVV10 single point with Bader charges (56 atoms, 80 k-points): 30 s on 16 vCPUs (AMD EPYC)."]}}